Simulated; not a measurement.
{"formula": "K6TcF12", "space_group": "P-1", "property": "refractive index and optical absorption", "method": {"name": "r²SCAN by independent particles, moved to HSE06's gap, without excitons, local fields, phonons or spin–orbit coupling", "program": "dft", "known_error": "We have no test on magnets, and in our tests on 54 other crystals with direct gaps over 1.2 eV, it missed the refractive index measured below the gap by 3% on average."}, "notes": ["The onsets share the error of HSE06's gap. In our one test on a magnet of a 4d or 5d metal HSE06's gap was about 2 eV wider than the measured one, and in 44 magnetic insulators of 3d metals it missed by 0.7 eV on average.", "Coordinates of k are in the reciprocal axes of the conventional cell.", "The remaining notes are on the crystal's structure and ground state.", "r²SCAN can choose the wrong magnetic order, or give one to a crystal that really has none."], "caution": "Some of these results are doubtful; see the notes after them.", "structure": {"cell": {"a": 6.972, "b": 7.152, "c": 7.603, "alpha": 69.72, "beta": 88.01, "gamma": 87.18}, "sites": [["K", "2i", 0.0934, 0.3646, 0.375], ["K", "2i", 0.3835, 0.7065, 0.8004], ["K", "2i", 0.4644, 0.7513, 0.3096], ["Tc", "1a", 0, 0, 0], ["F", "2i", 0.0019, 0.7944, 0.9018], ["F", "2i", 0.042, 0.8176, 0.24], ["F", "2i", 0.2589, 0.5257, 0.5878], ["F", "2i", 0.273, 0.014, 0.9581], ["F", "2i", 0.3373, 0.5376, 0.1436], ["F", "2i", 0.3658, 0.0465, 0.4735]], "relaxed_in": "r²SCAN", "starting_structure": "a calculated one from the Alexandria database"}, "values": {"refractive_index_at_long_wavelengths": 1.54, "electronic_permittivity": 2.37, "refractive_index_at_589_nm": 1.39, "refractive_index_at_589_nm_by_polarisation": {"at 28° from b": 1.27, "at 20° from c": 1.41, "at 22° from a": 1.48}, "birefringence_at_long_wavelengths": 0.209, "birefringence_at_589_nm": 0.206, "abbe_number": null, "onset_of_direct_absorption_at_1_per_μm_eV": 1.5, "onset_above_band_gap_eV": 0.0, "onset_of_direct_absorption_at_10_per_μm_eV": 1.5, "direct_absorption_at_589_nm_per_μm": 0.29, "efficiency_of_an_ideal_solar_cell_0.5_μm_thick_by_direct_absorption_percent": 22.0}, "ground_state": {"method": "r²SCAN", "program": "dft", "energy_above_hull_meV_per_atom": 77, "magnetic_order": "ferromagnetic", "kind_of_order_is_decided_in_this_method": false}, "notes_on_the_results": {"notes": ["Every transition is moved up by 1.15 eV, which makes the least direct gap 1.50 eV, as in HSE06. That is also its band gap, to within 0.02 eV.", "The transition across r²SCAN's least direct gap, at a point near k = (0.12, 0.04, 0.32), is forbidden or nearly so: its Kane energy 2|p|²/m is under 0.01 eV. No transition at that point up to 3.0 eV higher has a mean Kane energy of 1 eV. But absorption is strong just above that gap, so the transition across the least direct gap doesn't describe the edge.", "Some polarisation reaches 1 per μm at 1.50 eV, and each has done so by 1.91 eV. But they don't all reach it at once until 3.72 eV.", "Up to 8 eV, the mean ε₂, smoothed by 0.1 eV, has 7 peaks, of which the lowest in energy and the most prominent are 1.5 at 1.6 eV, 2.2 at 4.8 eV, 1.2 at 5.4 eV and 2.1 at 6.5 eV.", "Light of 589 nm lies above the direct gap, so the index there is the real part of a complex one, which we haven't tested and which can change fast with the wavelength. The mean index rises by 0.1279 from 656 to 486 nm, for an Abbe number of 3.1, which doesn't count, since the crystal absorbs at or near those wavelengths.", "Sunlight (AM1.5G) offers 29.2 mA/cm² above the band gap of 1.49 eV, of which a film 500 nm thick on a mirror, with no reflection at its front, absorbs 20.2. With only the radiative loss of a perfect absorber with that gap, a film's efficiency would be 22.0%. That is as uncertain as the absorption near the edge.", "The shift exceeds the gap that it corrects, so the strength of the absorption near the edge is uncertain. Where that absorption is strong, the index is uncertain too, even at long wavelengths. In a magnet one shift for all transitions is crude, and those within an ion's own shell, which colour many such crystals, are missing.", "The remaining notes are on the crystal's structure and ground state.", "The crystal's relaxation began in space group R-3 with 19 atoms in the primitive cell, and didn't keep that symmetry.", "The magnetic order is undecided, since the lowest states are too close to rank with confidence.", "Without a U, the gap in r²SCAN of a compound with moments on an open d shell can be several times too narrow."]}, "run_times": {"this_property": ["HSE06 single point with band energies (19 atoms, 3×3×3 k-mesh, bands at 10 k-points, spin-polarised): 2.5 min on 16 vCPUs (Intel Xeon).", "r²SCAN single point with independent-particle optics (19 atoms, 120 k-points, 60-point k-mesh for the optics, 153 bands, k·p interpolation between the k-points, spin-polarised): 2.0 min on 16 vCPUs (Intel Xeon).", "r²SCAN single point with independent-particle optics (19 atoms, 120 k-points, 1 k-point for the optics, 28 empty bands, spin-polarised): 1.7 min on 16 vCPUs (Intel Xeon).", "Together these used 1.7 vCPU-hours."]}}